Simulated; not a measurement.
{"material": "A free film of antipolar orthorhombic (Pbca) Hf0.5Zr0.5O2 with (011) faces, 12 layers of cations thick, at its crystal's own lattice, bare", "series": ["A free film of antipolar orthorhombic (Pbca) Hf0.5Zr0.5O2 with (011) faces, at its crystal's own lattice, bare. What changes is the thickness.", "A free film of Hf0.5Zr0.5O2 with faces that come from the fluorite cube's {110}, 12 layers of cations thick, at its crystal's own lattice, bare. What changes is the phase and its face.", "A free film of a compound in the phase antipolar orthorhombic (Pbca) with (011) faces, 12 layers of cations thick, at its crystal's own lattice, bare. What changes is the compound."], "method": "Plane-wave PAW DFT in VASP 6.6.1, with static nuclei and a 600 eV cutoff, on a neutral periodic film of Zr24Hf24O96 with 14 Å of vacuum and a dipole correction. It was cut from the crystal's r²SCAN+rVV10 structure (indexed on a cell of 10.023, 5.238 and 5.063 Å at 90.0°, 90.0° and 90.0°), with a face of 7.286 × 10.023 Å at 90.0°. Hf and Zr fill alternate planes, which cross the film. Energies are on a 1×1 k-mesh that is shifted off Γ. Levels are on a 2×2 one with Γ, which can miss a band's edge, and so are HSE06's energies, as differences from r²SCAN+rVV10's. One-shot HSE06 is HSE06's energy and levels on r²SCAN+rVV10's orbitals, without self-consistency. There is no vibrational energy, substrate or electrode. The learned potential PET-MAD, with an electrostatic term of ours, relaxed 1782 arrangements of a face on 3 cuts of the crystal, with the inside held, and then 59 whole films. It also relaxed 16 starts made from the forms that like films take at another thickness or strain, in a smaller cell or in a like compound, or from its own with Hf and Zr exchanged. With steps from PET-MAD, r²SCAN+rVV10 relaxed 7 structures, and this is the lowest that keeps the phase. The others ended +0.36, +1.10, +1.53, +1.64, +1.65 and +1.89 eV from it. No larger cell was searched, and no other phase unless this film or a like one fell into it. Every atom was free, with no symmetry. The other functionals' values are single points on that structure and on its crystal's. By our own marks, a film keeps its phase if at most a twentieth of its middle layers' bonds break, as few are new, and as vectors they lie within 0.35 Å of the crystal's on average. A bond that moves by over 1.2 Å counts as broken.", "known_errors": ["r²SCAN+rVV10's bare surface energies, as means over Wulff shapes, against 17 measured on oxides, nearly all by calorimetry on powders: 28% off on average (our mark is 25%), and 7 are too large in size; the changes between them are 79% off (mark 50%), and 37 of 49 go the right way. This missed our marks. The measurements disagree too: monoclinic ZrO2 has 3.45 J/m² by its heat of solution (Radha et al., 2009), and 1.93 by that of adsorbing water (Drazin and Castro, 2015).", "r²SCAN+rVV10's shifts of the outer atoms, against 18 from diffraction on TiO2, Al2O3, MgO and ZnO: 64% off on average (our mark is 40%), and 12 are too large in size; 16 of 18 have the right sign. This missed our marks.", "The crystals' ionisation energies in HSE06, one-shot or self-consistent, against 9 from photoemission on oxides and GaN: 7% off on average (our mark is 10%), and 3 are too large in size; the changes between them are 71% off (mark 50%), and 24 of 27 go the right way. This missed our marks.", "A search with twice the effort, from another seed, found a lower form, by over 0.02 J/m², in 0 of 40 bare films that keep their phase. The largest gain was 0.00 J/m², or 0% of their mean surface energy.", "The records give the forms so found, but a film with no such start may have missed as much.", "In PBEsol, Quantum ESPRESSO's energies for each area differ from VASP's by 1.1% on average, in 82 of our bare films.", "On average over the 306 of our bare Hf0.5Zr0.5O2 films that had both, one-shot HSE06 differs from self-consistent HSE06 by 0.2% in the energy for each area, +0.05 eV (+0.6%) in the ionisation energy and +0.13 eV (+2.4%) in the gap."], "doubts": ["It was cut through a plane of cations, which left at least one face grooved or stepped, with its outer plane only partly filled. Its layers here are equal groups of cations in order of their heights as cut, and one may span two planes."], "thickness_at_the_crystal's_density_nm": 2.18, "r²SCAN+rVV10_phase": "Of the 162 bonds that its middle has as cut, it has broken 0, and it has made 0 new. As vectors they lie 0.02 Å from the crystal's. The coordination there is 6.9. So it keeps its phase.", "energies": {"about": "The film's energy over that of its crystal, for the area of its two faces, so it's their mean.", "surface_energy_J_per_m2": {"r²SCAN+rVV10": 1.898, "r²SCAN": 1.621, "PBEsol": 1.519, "LDA": 1.778, "one-shot HSE06": 1.474, "spread_as_percent_of_the_main_value": 22}, "the_compound's_usual_phase": "monoclinic (P2₁/c)", "the_film's_energy_over_that_phase's_crystal_meV_per_cation": {"r²SCAN+rVV10": 382.0, "r²SCAN": 348.7, "PBEsol": 329.4, "LDA": 364.5, "one-shot HSE06": 334.7}, "its_own_crystal's_part_of_that_meV_per_cation": {"r²SCAN+rVV10": 21.6, "r²SCAN": 40.9, "PBEsol": 40.9, "LDA": 26.8, "one-shot HSE06": 54.8}}, "r²SCAN+rVV10_stress": {"about": "The film's stress beyond its crystal's, as the mean of its two faces. It's positive where a face would shrink, and x is along the cell's first axis.", "surface_stress_N_per_m": {"xx": 2.94, "yy": 0.28, "xy": -0.15}}, "levels_eV": {"the_top's_vacuum_over_the_bottom's": {"r²SCAN+rVV10": -0.22, "r²SCAN": -0.22, "PBEsol": -0.2, "LDA": -0.2}, "about_the_edges": "Against the vacuum beside each face. The film's own edges are its last filled and first empty levels, wherever in the film they lie. The crystal's edges are those of the bulk, placed by the mean potential at the middle layers' cations, so they leave out surface states and confinement.", "the_film's_own_edges": {"r²SCAN+rVV10": {"top": {"ionisation_energy": 6.54, "electron_affinity": 2.61}, "bottom": {"ionisation_energy": 6.76, "electron_affinity": 2.83}, "gap": 3.93}, "one-shot HSE06": {"top": {"ionisation_energy": 7.3, "electron_affinity": 2.15}, "bottom": {"ionisation_energy": 7.52, "electron_affinity": 2.36}, "gap": 5.15}}, "the_crystal's_edges": {"r²SCAN+rVV10": {"top": {"ionisation_energy": 7.05, "electron_affinity": 2.58}, "bottom": {"ionisation_energy": 7.27, "electron_affinity": 2.8}, "gap": 4.47}, "one-shot HSE06": {"top": {"ionisation_energy": 7.8, "electron_affinity": 2.12}, "bottom": {"ionisation_energy": 8.02, "electron_affinity": 2.34}, "gap": 5.68}}}, "r²SCAN+rVV10_structure": {"about": "Coordinations are Hoppe's effective ones, with their weighted bond lengths. An anion's charge is Bader's, with its hydrogens'. A face's anions are those down to 1.2 Å under its outer layer of cations.", "space_group_within_0.05_A": "P1", "its_cut_leaves_two_like_faces": true, "the_crystal": {"coordination": 6.9, "bond_A": 2.141, "bader_charge_e": 2.67, "anions": ["8 O on 3 cations at 2.11 Å, -1.33 e", "8 O on 4 cations at 2.18 Å, -1.34 e"]}, "layers_of_cations_from_the_top": {"coordination": [5.1, 6.3, 6.8, 6.8, 6.9, 6.9, 6.9, 6.9, 6.8, 6.8, 6.3, 5.1], "bond_A": [2.072, 2.119, 2.137, 2.14, 2.142, 2.141, 2.141, 2.142, 2.14, 2.138, 2.118, 2.082], "bader_charge_e": [2.6, 2.64, 2.67, 2.67, 2.67, 2.67, 2.67, 2.67, 2.67, 2.67, 2.64, 2.61]}, "each_face's_anions_and_any_foreign_ones_inside": {"top": ["4 O on 2 cations at 2.00 Å, -1.27 e", "5 O on 3 cations at 2.15 Å, -1.32 e", "2 O on 4 cations at 2.15 Å, -1.34 e"], "bottom": ["4 O on 2 cations at 1.99 Å, -1.26 e", "5 O on 3 cations at 2.14 Å, -1.33 e", "2 O on 4 cations at 2.17 Å, -1.34 e"]}, "cell_A": [[7.286, 0.0, 0.0], [0.0, 10.023, 0.0], [0.0, 0.0, 37.6]], "fractional_positions": {"O": "0.5645 0.3297 0.8139; 0.0769 0.5018 0.7912; 0.9489 0.2252 0.7894; 0.5212 0.5563 0.7853; 0.3101 0.2230 0.7665; 0.7847 0.0335 0.7429; 0.8087 0.5196 0.7426; 0.2799 0.9951 0.7424; 0.6690 0.2971 0.7414; 0.9413 0.7839 0.7404; 0.3033 0.4721 0.7384; 0.3066 0.7208 0.7250; 0.0453 0.2858 0.7158; 0.5424 0.9737 0.6961; 0.0378 0.0245 0.6953; 0.6663 0.7133 0.6931; 0.4213 0.2088 0.6929; 0.0375 0.5229 0.6927; 0.5405 0.4759 0.6904; 0.0415 0.7903 0.6701; 0.7821 0.2104 0.6689; 0.7940 0.4780 0.6461; 0.2900 0.5225 0.6456; 0.4055 0.7873 0.6454; 0.7734 0.9734 0.6453; 0.2785 0.0222 0.6453; 0.1525 0.2890 0.6439; 0.5230 0.2870 0.6214; 0.7806 0.7079 0.6199; 0.0310 0.9753 0.5985; 0.5290 0.0215 0.5981; 0.8935 0.2048 0.5967; 0.5193 0.5214 0.5960; 0.1507 0.7101 0.5958; 0.0222 0.4755 0.5949; 0.5188 0.7894 0.5729; 0.2658 0.2096 0.5724; 0.7725 0.5212 0.5495; 0.2741 0.4765 0.5493; 0.6366 0.2906 0.5483; 0.2581 0.9748 0.5481; 0.8912 0.7876 0.5477; 0.7620 0.0213 0.5472; 0.0073 0.2875 0.5244; 0.2619 0.7068 0.5234; 0.5136 0.9759 0.5014; 0.0139 0.0214 0.5012; 0.3782 0.2066 0.4998; 0.6333 0.7098 0.4993; 0.0010 0.5216 0.4993; 0.5046 0.4753 0.4984; 0.7481 0.2092 0.4762; 0.0025 0.7902 0.4753; 0.2558 0.5213 0.4527; 0.7566 0.4757 0.4525; 0.1209 0.2905 0.4514; 0.7409 0.9757 0.4512; 0.3758 0.7878 0.4508; 0.2457 0.0214 0.4502; 0.7446 0.7072 0.4270; 0.4910 0.2871 0.4270; 0.9961 0.9760 0.4048; 0.4966 0.0216 0.4043; 0.8609 0.2069 0.4033; 0.4851 0.5215 0.4026; 0.1181 0.7082 0.4025; 0.9871 0.4748 0.4015; 0.2304 0.2101 0.3796; 0.4868 0.7898 0.3783; 0.2405 0.4746 0.3554; 0.7386 0.5229 0.3550; 0.8610 0.7864 0.3548; 0.2212 0.9777 0.3544; 0.6063 0.2911 0.3539; 0.7293 0.0229 0.3537; 0.2271 0.7087 0.3307; 0.9690 0.2886 0.3303; 0.4775 0.9757 0.3093; 0.9806 0.0227 0.3070; 0.5892 0.7134 0.3065; 0.3475 0.2123 0.3056; 0.9744 0.5246 0.3054; 0.4748 0.4748 0.3044; 0.9653 0.7878 0.2825; 0.7079 0.2202 0.2778; 0.7098 0.9686 0.2615; 0.0659 0.2876 0.2590; 0.7297 0.4948 0.2583; 0.3340 0.7924 0.2576; 0.2327 0.5320 0.2573; 0.2160 0.0237 0.2556; 0.6871 0.7222 0.2317; 0.5380 0.0840 0.2143; 0.9499 0.9931 0.2089; 0.0561 0.7147 0.2088; 0.4294 0.8564 0.1861", "Hf": "0.3331 0.4028 0.7892; 0.0555 0.1258 0.7475; 0.0642 0.6101 0.7432; 0.8145 0.8884 0.7012; 0.8102 0.3827 0.6964; 0.5502 0.1105 0.6489; 0.5564 0.6188 0.6469; 0.2951 0.8838 0.6009; 0.2916 0.3838 0.5998; 0.0322 0.1134 0.5523; 0.0364 0.6136 0.5511; 0.7738 0.3837 0.5036; 0.7783 0.8838 0.5030; 0.5149 0.1139 0.4553; 0.5204 0.6136 0.4545; 0.2571 0.3850 0.4068; 0.2606 0.8832 0.4060; 0.9962 0.1180 0.3586; 0.0049 0.6103 0.3574; 0.7443 0.8810 0.3116; 0.7459 0.3907 0.3074; 0.4879 0.1051 0.2653; 0.4941 0.6189 0.2623; 0.2055 0.8743 0.2141", "Zr": "0.7848 0.3786 0.7870; 0.5200 0.1176 0.7381; 0.5338 0.6047 0.7344; 0.2679 0.8900 0.6935; 0.2728 0.3799 0.6877; 0.0106 0.1111 0.6427; 0.0203 0.6192 0.6412; 0.7566 0.3822 0.5939; 0.7585 0.8847 0.5933; 0.4958 0.1147 0.5453; 0.5016 0.6152 0.5446; 0.2382 0.3829 0.4969; 0.2426 0.8830 0.4964; 0.9800 0.1145 0.4488; 0.9841 0.6149 0.4478; 0.7250 0.8832 0.3999; 0.7217 0.3830 0.3993; 0.4601 0.1200 0.3527; 0.4651 0.6114 0.3514; 0.2065 0.8815 0.3036; 0.2015 0.3888 0.2989; 0.9515 0.1128 0.2563; 0.9555 0.6222 0.2519; 0.6742 0.9074 0.2090"}}, "run_times": ["a crystal's r²SCAN+rVV10 relaxation in VASP, with steps from PET-MAD, 2 runs (12 to 24 atoms): 255 to 776 s each on 16 vCPUs (AMD EPYC).", "a search of the faces with the learned potential PET-MAD, 4 runs (144 atoms): 370 to 1,481 s each on 16 vCPUs (AMD EPYC, Intel Xeon).", "a film's r²SCAN+rVV10 relaxation in VASP, with steps from PET-MAD, 7 runs (144 atoms): 1,119 to 2,054 s each on 32 vCPUs (AMD EPYC, Intel Xeon).", "relaxations with the learned potential PET-MAD, 3 runs (144 atoms): 61 to 191 s each on 8 vCPUs (AMD EPYC).", "a film's single points in VASP, in r²SCAN+rVV10, r²SCAN, PBEsol and the LDA, with Bader's charges by critic2 (144 atoms): 3,558 s on 32 vCPUs (AMD EPYC).", "a film's one-shot HSE06 single point in VASP, after one in r²SCAN+rVV10 (144 atoms): 8,261 s on 32 vCPUs (Intel Xeon).", "a crystal's single points in VASP, in r²SCAN+rVV10, r²SCAN, PBEsol and the LDA, with Bader's charges by critic2 (24 atoms): 464 s on 8 vCPUs (AMD EPYC).", "a crystal's one-shot HSE06 single point in VASP, after one in r²SCAN+rVV10, 2 runs (24 atoms): 281 to 757 s each on 16 vCPUs (AMD EPYC, Intel Xeon).", "a crystal's single points in VASP, in r²SCAN+rVV10, r²SCAN, PBEsol and the LDA, with Bader's charges by critic2, 2 runs (12 to 24 atoms): 322 to 505 s each on 16 vCPUs (AMD EPYC).", "a crystal's one-shot HSE06 single point in VASP, after one in r²SCAN+rVV10 (12 atoms): 210 s on 8 vCPUs (AMD EPYC)."]}